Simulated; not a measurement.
{"formula": "K3Na3MnCl8", "space_group": "R-3m", "property": "effective masses", "method": {"name": "r²SCAN+U+rVV10 without spin–orbit coupling or phonons, as the bare bands' conductivity masses, averaged over each edge's carriers at 300 K", "program": "The DFT code and BoltzTraP2 26.3.1"}, "notes": ["A carrier's mass is the harmonic mean over directions.", "The distance to the next band is the least at one k-point, among the states within 0.1 eV of the edge.", "A density-of-states mass is that of one band with both spins which would hold as many carriers.", "The moments are held in their order, which a real crystal may have lost at 300 K. Another order, even of nearly the same energy, can halve or double a heavy mass.", "These masses can depend strongly on the U, and with the same U two codes differed by a quarter in one of our tests. Real carriers in such a crystal may hop as small polarons, which are left out.", "Coordinates of k are in the reciprocal axes of the conventional cell.", "The remaining notes are on the crystal's structure and ground state.", "In our tests on five chlorides and bromides, the gap in r²SCAN with a U was up to 1.5 eV too narrow.", "r²SCAN+U+rVV10 can choose the wrong magnetic order, or give one to a crystal that really has none."], "caution": "Some of these results are doubtful; see the notes after them.", "structure": {"cell": {"a": 8.059, "c": 21.233}, "sites": [["K", "9d", 0.5, 0, 0.5], ["Na", "9e", 0.5, 0, 0], ["Mn", "3a", 0, 0, 0], ["Cl", "6c", 0, 0, 0.2602], ["Cl", "18h", 0.1532, 0.8468, 0.0678]], "relaxed_in": "r²SCAN+U+rVV10 (U = 1.7 eV on Mn)", "starting_structure": "a calculated one from the Alexandria database"}, "values": {"electron_mass_mₑ": 0.46, "electron_masses_by_direction_mₑ": {"in the ab plane": 0.46, "along c": 0.45}, "electron_density_of_states_mass_mₑ": 0.28, "effective_density_of_conduction_states_at_300_K_per_cm3": 3.8e+18, "conduction_bottom_at": "Γ", "distance_to_the_next_conduction_band_of_its_spin_eV": 1.55, "distance_to_the_conduction_bottom_of_the_other_spin_eV": 0.28, "hole_mass_mₑ": 7.5, "hole_masses_by_direction_mₑ": {"in the ab plane": 6.0, "along c": 15}, "hole_density_of_states_mass_mₑ": 9.3, "effective_density_of_valence_states_at_300_K_per_cm3": 7.2e+20, "valence_top_at": "zone-boundary point k = (0, 0.5, 1)", "distance_to_the_next_valence_band_of_its_spin_eV": 0.0, "distance_to_the_valence_top_of_the_other_spin_eV": 1.04}, "ground_state": {"method": "r²SCAN+U+rVV10", "program": "dft", "energy_above_hull_meV_per_atom": 34, "magnetic_order": "ferromagnetic", "kind_of_order_is_decided_in_this_method": false}, "notes_on_the_results": {"notes": ["The valence band comes within 0.02 eV of its top at Γ too.", "The remaining notes are on the crystal's structure and ground state.", "The magnetic order is undecided, since the lowest states are too close to rank with confidence. The spins lie 8.1 Å or more apart and hardly couple, so they would be paramagnetic at all but the lowest temperatures.", "The gap depends on the order: in r²SCAN+U+rVV10 and on the same k-points, another state, with opposed spins and no net moment, has a gap that is 0.14 eV wider."], "on_the_method": {"known_error": "We have no test on magnets or on bands as narrow as its holes', whose masses depend strongly on the functional and the U, and whose real carriers often hop as small polarons."}}, "run_times": {"this_property": ["r²SCAN+U+rVV10 single point with band energies, 6 runs (15 atoms, 128 k-points, spin-polarised): from 7 s (bands at 3 k-points) to 85 s (bands at 320 k-points) on 16 vCPUs, summing to 3.6 min.", "BoltzTraP2, band interpolation and Boltzmann transport (15 atoms, 7 bands, 215 irreducible k-points): 7 s on 4 vCPUs (Intel Xeon).", "Together these used 58 vCPU-minutes."]}}